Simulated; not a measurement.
{"material": "amorphous Ti₀.₉Ta₀.₁O₂.₀₅ on GaN", "family": "amorphous insulators on GaN and silicon carbide", "design": {"channel": "GaN", "host": "Ti", "guest": "Ta", "share": 0.1, "nitrogen": 0}, "what": "one cell of amorphous Ti₀.₉Ta₀.₁O₂.₀₅", "formula": "Ta4Ti31O72", "method": "Quenched from the melt with the learned potential PET-MAD, which also gave the vibrations, and relaxed with its cell in r²SCAN (our DFT code). The gap with vibrations is from one snapshot, so its difference from the gap at rest is noisy. A gap is at Γ. It passes over one filled level for every 20 anions, and up to as many empty ones that are spread over fewer than ten atoms. Our DFT code is version 0.2.0, and VASP is version 6.6.1, in our patched build r10. PET-MAD gives forces in two ways, as the gradient of its energy and by a quicker direct prediction, which needn't agree with it. This cell was quenched with the gradient, and the glasses in the method's own check against measurements with the direct forces. The optical permittivity is from r²SCAN in VASP.", "check_against_measurements": {"summary": "Barriers for holes were compared with 18 photoemission values from three groups, mostly of simple oxides on GaN. A change of insulator within one group's values was 0.63 eV off, against 1.03 eV for predicting no change, but among the metal oxides alone it was hardly better than predicting no change. Barriers for electrons failed the same check (1.6 eV off, no better than no change), and oxynitrides, the interface's own dipole and the other properties are unchecked.", "properties": {"barrier for holes": {"bar": "missed, with an error in a change of 0.63 eV, where 0.5 was allowed and predicting no change gives 1.03", "least_change_taken_as_resolved": "0.65 eV"}}, "failed": {"barrier for electrons": "an error in a change of 1.63 eV, against a bar of 0.50 and 1.60 for predicting no change"}}, "known_limit": "Against 12 measured cases on GaN and SiC, ten of this method's conduction edges were within about 0.8 eV, as often high as low. MgO's was about 3 eV too low, and that of an oxide of Al and Ti 1.5 eV too high. So a change in the barrier for electrons between insulators was no better than predicting none.", "caveats": ["By our own rule, a cell is partly crystallised if its cations' strongest Bragg peak is over half a perfect crystal's. Glassy ones have 0.15 to 0.4 of it, and some lie between.", "The hybrid's gaps of these glasses can miss those of real films by about 2 eV either way. Silica's is 9.9 eV against a measured 8.9 (Afanas'ev and Stesmans, 2000), and MgO's barriers on GaN are 2.3 eV for holes and 0.1 for electrons, against a measured 1.2 and 2.8 (Supardan and colleagues, 2019)."], "quench_ps": 13.8, "partly_crystallised": false, "density_g_cm3": 3.77, "optical_permittivity_zz": 4.479, "gap_ev": {"r2scan": 3.276, "hse06": 4.467, "dielectric_dependent_pbe0": 4.978, "dielectric_dependent_pbe0_with_vibrations": 4.557}, "cations": {"Ta": {"anions_around": 5.5, "median_bond_angstrom": 1.931}, "Ti": {"anions_around": 5.097, "median_bond_angstrom": 1.902}}, "largest_force_left_ev_angstrom": 0.054, "structure_from_learned_potential": {"lattice_angstrom": [[11.499, 0.0, 0.0], [0.0, 11.499, 0.0], [0.0, 0.0, 11.499]], "sites_fractional": [["Ti", 0.6013, 0.9782, 0.2047], ["O", 0.1398, 0.8067, 0.6178], ["O", 0.7099, 0.0573, 0.1288], ["Ti", 0.6345, 0.419, 0.399], ["O", 0.2184, 0.3423, 0.786], ["O", 0.4264, 0.4469, 0.095], ["O", 0.6354, 0.8088, 0.5988], ["O", 0.8612, 0.2337, 0.6149], ["O", 0.0468, 0.9612, 0.0878], ["O", 0.2464, 0.0391, 0.7028], ["O", 0.9499, 0.7981, 0.4817], ["O", 0.1456, 0.7713, 0.2404], ["O", 0.3576, 0.8397, 0.7259], ["O", 0.788, 0.4506, 0.4112], ["Ti", 0.0719, 0.3712, 0.8758], ["Ta", 0.0265, 0.0771, 0.9707], ["Ti", 0.2034, 0.1709, 0.7891], ["O", 0.245, 0.6099, 0.7765], ["Ti", 0.9451, 0.4622, 0.3973], ["Ti", 0.6719, 0.9711, 0.6262], ["O", 0.4249, 0.6791, 0.6049], ["Ti", 0.5284, 0.3716, 0.9923], ["Ti", 0.743, 0.264, 0.7261], ["O", 0.8778, 0.7376, 0.2267], ["O", 0.9176, 0.608, 0.6], ["O", 0.9235, 0.4276, 0.9037], ["O", 0.7683, 0.8749, 0.8733], ["Ti", 0.4409, 0.3019, 0.7254], ["O", 0.0207, 0.5999, 0.3639], ["O", 0.0457, 0.9206, 0.3455], ["O", 0.2575, 0.5385, 0.1765], ["O", 0.8555, 0.083, 0.9405], ["Ti", 0.5094, 0.1395, 0.4415], ["Ti", 0.7216, 0.7293, 0.8947], ["O", 0.5658, 0.454, 0.2657], ["Ti", 0.2601, 0.3823, 0.1269], ["O", 0.3851, 0.7101, 0.1389], ["O", 0.7904, 0.2827, 0.1036], ["O", 0.4602, 0.3896, 0.8517], ["Ti", 0.7996, 0.4066, 0.0085], ["Ta", 0.9989, 0.211, 0.536], ["O", 0.5672, 0.7239, 0.8368], ["Ta", 0.8833, 0.5464, 0.7498], ["Ti", 0.3912, 0.9995, 0.7817], ["Ti", 0.3284, 0.1229, 0.2386], ["Ti", 0.0447, 0.2441, 0.2397], ["O", 0.4926, 0.0715, 0.2855], ["Ti", 0.8888, 0.6526, 0.0712], ["O", 0.3755, 0.1734, 0.8043], ["O", 0.5901, 0.2771, 0.6871], ["Ti", 0.8147, 0.7376, 0.5758], ["Ti", 0.3715, 0.8635, 0.0625], ["Ti", 0.4058, 0.5416, 0.5237], ["O", 0.1608, 0.3881, 0.006], ["Ti", 0.854, 0.9803, 0.7973], ["O", 0.5888, 0.2674, 0.4246], ["O", 0.9857, 0.1758, 0.3801], ["O", 0.5794, 0.6694, 0.2474], ["O", 0.7856, 0.4275, 0.713], ["O", 0.682, 0.8846, 0.3029], ["O", 0.8241, 0.8975, 0.647], ["O", 0.2328, 0.58, 0.5634], ["O", 0.0061, 0.9746, 0.8327], ["O", 0.8677, 0.6369, 0.9029], ["O", 0.5403, 0.9547, 0.7273], ["O", 0.1605, 0.2116, 0.5994], ["O", 0.0211, 0.3759, 0.5063], ["O", 0.0521, 0.4835, 0.7445], ["O", 0.7408, 0.0856, 0.7302], ["Ti", 0.1373, 0.9454, 0.2156], ["O", 0.654, 0.4656, 0.9834], ["O", 0.2349, 0.7923, 0.0118], ["O", 0.425, 0.1304, 0.5856], ["O", 0.0069, 0.041, 0.5784], ["O", 0.0145, 0.1968, 0.089], ["O", 0.7368, 0.7234, 0.0518], ["O", 0.1784, 0.3283, 0.2482], ["O", 0.7551, 0.2749, 0.8811], ["O", 0.0409, 0.22, 0.8383], ["O", 0.1888, 0.0978, 0.928], ["O", 0.5742, 0.2231, 0.0111], ["O", 0.7494, 0.6958, 0.4351], ["O", 0.3813, 0.5653, 0.3672], ["O", 0.049, 0.6468, 0.0666], ["O", 0.2208, 0.9772, 0.4757], ["Ti", 0.7154, 0.7359, 0.2869], ["Ti", 0.2714, 0.108, 0.5384], ["O", 0.7662, 0.6724, 0.727], ["O", 0.3901, 0.9535, 0.9257], ["O", 0.3457, 0.2328, 0.1353], ["O", 0.5271, 0.8924, 0.1032], ["Ti", 0.5169, 0.7829, 0.7033], ["O", 0.5552, 0.4989, 0.5106], ["Ti", 0.1947, 0.6805, 0.116], ["Ti", 0.9989, 0.7485, 0.3314], ["Ti", 0.7284, 0.1682, 0.0188], ["Ta", 0.4453, 0.5731, 0.2177], ["O", 0.3052, 0.9593, 0.1762], ["O", 0.8462, 0.5141, 0.1175], ["O", 0.9612, 0.3746, 0.2694], ["O", 0.3626, 0.4116, 0.625], ["Ti", 0.2104, 0.4842, 0.6912], ["O", 0.3391, 0.1734, 0.3957], ["O", 0.6266, 0.0411, 0.4965], ["Ti", 0.2613, 0.722, 0.6614], ["Ti", 0.0708, 0.916, 0.5166], ["O", 0.1642, 0.1015, 0.2496]]}, "structure_after_r2scan": {"lattice_angstrom": [[11.651, -0.005, 0.006], [-0.005, 11.726, -0.124], [0.006, -0.124, 10.833]], "sites_fractional": [["Ti", 0.6007, 0.9695, 0.1867], ["O", 0.1465, 0.8149, 0.6147], ["O", 0.7283, 0.0357, 0.1361], ["Ti", 0.6363, 0.3858, 0.3893], ["O", 0.2215, 0.3534, 0.7801], ["O", 0.4237, 0.4565, 0.1354], ["O", 0.6408, 0.8055, 0.592], ["O", 0.8392, 0.2267, 0.5992], ["O", 0.07, 0.9623, 0.1046], ["O", 0.2414, 0.0387, 0.686], ["O", 0.9511, 0.791, 0.4898], ["O", 0.1479, 0.7869, 0.2497], ["O", 0.3641, 0.85, 0.7164], ["O", 0.7827, 0.4347, 0.4093], ["Ti", 0.0642, 0.3715, 0.8614], ["Ta", 0.0319, 0.0661, 0.9853], ["Ti", 0.2012, 0.1854, 0.7572], ["O", 0.2485, 0.6323, 0.791], ["Ti", 0.9356, 0.4707, 0.4189], ["Ti", 0.6794, 0.9669, 0.625], ["O", 0.4307, 0.6829, 0.6033], ["Ti", 0.5375, 0.3429, 0.0704], ["Ti", 0.7337, 0.2573, 0.7303], ["O", 0.8746, 0.7451, 0.2219], ["O", 0.904, 0.5872, 0.5797], ["O", 0.9191, 0.4225, 0.9021], ["O", 0.7763, 0.8673, 0.8869], ["Ti", 0.4359, 0.3279, 0.7682], ["O", 0.0104, 0.6019, 0.3562], ["O", 0.0175, 0.9306, 0.3489], ["O", 0.2511, 0.5645, 0.134], ["O", 0.8678, 0.0791, 0.9473], ["Ti", 0.5202, 0.1227, 0.4395], ["Ti", 0.721, 0.7274, 0.896], ["O", 0.5906, 0.3551, 0.2363], ["Ti", 0.2632, 0.3954, 0.1167], ["O", 0.3752, 0.7471, 0.1519], ["O", 0.798, 0.2735, 0.1252], ["O", 0.4438, 0.3726, 0.9203], ["Ti", 0.7994, 0.3936, 0.0229], ["Ta", 0.9939, 0.2188, 0.5609], ["O", 0.5701, 0.7267, 0.8387], ["Ta", 0.8782, 0.5358, 0.7456], ["Ti", 0.3923, 0.0114, 0.7552], ["Ti", 0.3398, 0.1366, 0.2266], ["Ti", 0.0574, 0.2572, 0.2499], ["O", 0.5029, 0.075, 0.2699], ["Ti", 0.8903, 0.6453, 0.0759], ["O", 0.3675, 0.1845, 0.7728], ["O", 0.5796, 0.2821, 0.7217], ["Ti", 0.8097, 0.7304, 0.5649], ["Ti", 0.3656, 0.8888, 0.046], ["Ti", 0.4102, 0.5458, 0.5246], ["O", 0.1484, 0.3825, 0.0034], ["Ti", 0.8598, 0.9724, 0.8029], ["O", 0.5928, 0.2538, 0.4654], ["O", 0.0021, 0.1856, 0.3915], ["O", 0.5758, 0.6247, 0.2375], ["O", 0.7784, 0.4197, 0.7141], ["O", 0.644, 0.8528, 0.2853], ["O", 0.8256, 0.8915, 0.647], ["O", 0.2334, 0.5864, 0.5672], ["O", 0.009, 0.9595, 0.8413], ["O", 0.8593, 0.6295, 0.9042], ["O", 0.549, 0.9539, 0.7307], ["O", 0.1769, 0.2099, 0.5766], ["O", 0.0077, 0.3802, 0.5326], ["O", 0.0545, 0.4999, 0.7527], ["O", 0.7438, 0.0788, 0.737], ["Ti", 0.1441, 0.9623, 0.2572], ["O", 0.6521, 0.435, 0.0086], ["O", 0.2412, 0.8042, 0.9866], ["O", 0.4253, 0.0624, 0.5657], ["O", 0.0054, 0.0457, 0.5934], ["O", 0.0144, 0.1944, 0.0986], ["O", 0.7271, 0.7082, 0.0664], ["O", 0.1941, 0.3474, 0.2489], ["O", 0.7669, 0.264, 0.8918], ["O", 0.0347, 0.2434, 0.7575], ["O", 0.1619, 0.1323, 0.9107], ["O", 0.5866, 0.1974, 0.0298], ["O", 0.7512, 0.6865, 0.4171], ["O", 0.3597, 0.5869, 0.3679], ["O", 0.0447, 0.666, 0.0611], ["O", 0.2042, 0.9724, 0.4404], ["Ti", 0.7038, 0.7178, 0.2572], ["Ti", 0.2733, 0.094, 0.5167], ["O", 0.7666, 0.6655, 0.722], ["O", 0.3718, 0.9898, 0.914], ["O", 0.3622, 0.2487, 0.1218], ["O", 0.5256, 0.9027, 0.0637], ["Ti", 0.5212, 0.7905, 0.7004], ["O", 0.5435, 0.4891, 0.4735], ["Ti", 0.1895, 0.7072, 0.1017], ["Ti", 0.9989, 0.7478, 0.3263], ["Ti", 0.7393, 0.1589, 0.0336], ["Ta", 0.4168, 0.6046, 0.2119], ["O", 0.3104, 0.9762, 0.1749], ["O", 0.8524, 0.5107, 0.1295], ["O", 0.9752, 0.3819, 0.2846], ["O", 0.378, 0.4448, 0.6566], ["Ti", 0.2181, 0.5032, 0.7053], ["O", 0.3572, 0.1785, 0.3948], ["O", 0.6423, 0.03, 0.483], ["Ti", 0.2651, 0.7314, 0.661], ["Ti", 0.058, 0.9192, 0.5233], ["O", 0.1798, 0.1211, 0.2539]]}, "run_times": ["r²SCAN and HSE06 on the channel's crystal in our DFT code (4 atoms): 11 s on 16 vCPUs (Intel Xeon).", "melt and quench of the insulator on the channel with PET-MAD, 10 runs (287 atoms): 1,378 to 2,282 s each on 16 vCPUs (AMD EPYC).", "r²SCAN relaxation of the stack in our DFT code, 10 runs (377 atoms): 368 to 902 s each on 16 vCPUs (AMD EPYC, Intel Xeon).", "melt, quench and vibrations of the glass with PET-MAD, on its energy's gradient, 6 runs (107 atoms): 3,656 to 4,447 s each on 4 vCPUs (AMD EPYC).", "r²SCAN relaxation of the glass in our DFT code, 6 runs (107 atoms): 217 to 1,549 s each on 16 vCPUs (AMD EPYC, Intel Xeon).", "levels of the glass in our DFT code, once with HSE06 and twice with dielectric-dependent PBE0, 6 runs (107 atoms): 373 to 1,463 s each on 16 vCPUs (AMD EPYC, Intel Xeon)."]}